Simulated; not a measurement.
{"formula": "MnNi6Ge", "space_group": "P4/mmm", "property": "plasma frequency and Fermi velocity", "method": {"name": "r²SCAN", "program": "The DFT code and BoltzTraP2 26.3.1", "known_error": "In our tests on 28 metals, its plasma frequencies missed the measured ones by 13% in the median and were mostly too high, most of all in the magnets Fe and FeSn, at 1.7 and 2.6 times the measured."}, "notes": ["BoltzTraP2 interpolated the bands from 525 irreducible k-points. The sums over the Fermi surface are at 300 K, without spin–orbit coupling. The plasma frequency is Drude's, unscreened. All electrons are taken to have one mean free path λ, which isn't calculated. Correlations that make electrons heavier are left out.", "These are the figures of the magnetic order that is given, and can change much with that order.", "The remaining notes are on the crystal's structure and ground state.", "r²SCAN can give a metal moments that are too large, or that the real one lacks, and can choose the wrong order."], "structure": {"cell": {"a": 5.009, "c": 3.548}, "sites": [["Mn", "1a", 0, 0, 0], ["Ni", "2f", 0, 0.5, 0], ["Ni", "4k", 0.2505, 0.2505, 0.5], ["Ge", "1c", 0.5, 0.5, 0]], "relaxed_in": "r²SCAN", "starting_structure": "a calculated one from the Alexandria database"}, "values": {"plasma_frequency_eV": 4.56, "rms_fermi_velocity_1e5_m_per_s": 4.04, "resistivity_times_mean_free_path_1e-16_ohm_m2": 11.1, "lowest_plasma_frequency_eV": 4.53, "highest_plasma_frequency_eV": 4.58, "resistivity_times_mean_free_path_along_best_axis_1e-16_ohm_m2": 11.1, "resistivity_times_mean_free_path_along_worst_axis_1e-16_ohm_m2": 11.2, "spin_polarisation_of_current_percent": 48}, "ground_state": {"method": "r²SCAN", "program": "dft", "energy_above_hull_meV_per_atom": 18, "magnetic_order": "ferromagnetic"}, "notes_on_the_results": {"notes": ["The plasma frequency is 4.58 eV in the ab plane and 4.53 along c, with a root mean square of 4.56.", "The resistivity times λ is 11.1 × 10⁻¹⁶ Ω m² in the ab plane and 11.2 along c, with a harmonic mean of 11.1.", "The mean plasma frequency is 3.92 eV for the majority spin and 2.32 eV for the minority spin, which add in squares. In these sums the two spins have 0.19 and 0.35 states per eV and atom, with root-mean-square velocities of 5.83 and 2.56 × 10⁵ m/s. With one relaxation time, the current's spin polarisation is 48%, in favour of the majority spin."]}, "run_times": {"this_property": ["r²SCAN single point with band energies, 6 runs (8 atoms, 980 k-points, spin-polarised): from 12 s to 26 s (both of those: bands at 320 k-points) on 16 vCPUs (AMD EPYC), summing to 1.8 min.", "BoltzTraP2, band interpolation and Boltzmann transport, 3 runs (8 atoms): from 14 s (13 bands, 90 irreducible k-points) to 18 s (15 bands, 231 irreducible k-points) on 4 vCPUs (AMD EPYC), summing to 48 s.", "Together these used 31 vCPU-minutes."]}}